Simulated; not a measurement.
{"material": "amorphous Hf₅₅Si₃₆Ta₉ oxide", "nominal_atomic_percent": {"Hf": 18.06, "O": 67.16, "Si": 11.82, "Ta": 2.96}, "how_its_cells_were_made": "The learned potential PET-MAD-S 1.6 cooled 6 melts of about 99 atoms (starting temperature 4000 to 4400 K) at 89 to 97 K/ps, with its pressure corrected to DFT's, to 45% of their starting temperature, and then to 300 K in a few ps. VASP, in r²SCAN+rVV10 without spin, then relaxed each glass's atoms and volume at 0 K. Springs kept the hot anions from pairing. So fast a quench leaves more disorder than a real glass has, and the composition may really crystallise or unmix.", "cells": 6, "density": {"method": "The volume that VASP's r²SCAN+rVV10 gave after the learned potential's quench.", "known_error": "It was 4% from the measured density (root mean square) in 45 oxide glasses and dense films.", "g_per_cm3": 6.36}, "thermal_conductivity": {"method": "Calculated by the harmonic theory of Allen and Feldman, in r²SCAN+rVV10 without spin, by our plane-wave PAW DFT code. That relaxed each cell's atoms again at its volume, to 0.003 eV/Å, and found its force constants by perturbation theory, at 500 eV and Γ. They were interpolated to 4×4×4 wavevectors, with the long-ranged forces of the Born charges. A mode's diffusivity sums its couplings to the others by the heat flux, and we gave that sum's delta function a Gaussian's standard deviation of 1.2 to 1.3 meV, which is four spacings of the lower half of the modes. The modes have Bose–Einstein statistics, and the structure is frozen at every temperature. Anharmonicity, the long free paths of sound waves, any electrons' heat and a film's interfaces are left out.", "known_error": "It usually reads low, and it failed its check on films. For about 55 bulk oxide glasses at room temperature, it gave a median 0.8 of the measured value, and 0.65 to 1.1 for eight in ten. About a quarter of those were measured as diffusivities, which we multiplied by our own heat capacities. For 19 oxide and nitride films the median was 0.8 too, but that range was 0.5 to 1.6, and it predicted the changes between one laboratory's films no better than assuming none. In–Zn and In–Ga–Zn oxides read 0.45 to 0.75, and no oxide of Hf or Zr could be checked. Other temperatures are nearly unchecked, and the cold values can be much lower still, as Si₃N₄'s was at 100 K.", "numerical_tests": "In tests on three to fourteen oxide cells each, other k-points, a higher cutoff or HSE06 moved the value at 300 K by under 2%. Twice the atoms moved Al₂O₃'s by 2%, and SiO₂'s by −1 ± 8%. VASP's force constants, with our own sum, agreed within 3% in two cells.", "cautions": ["Some of these results are doubtful; see the notes after them."], "at_300_k_w_per_m_k": 0.599, "its_standard_error_over_the_cells": 0.02, "by_cell_at_300_k_w_per_m_k": {"1": 0.621, "2": 0.657, "3": 0.598, "4": 0.599, "5": 0.553, "6": 0.564}, "thermal_diffusivity_at_300_k_mm2_per_s": 0.281, "by_temperature_w_per_m_k": {"100 K": 0.313, "150 K": 0.417, "200 K": 0.495, "250 K": 0.554, "300 K": 0.599, "400 K": 0.659, "500 K": 0.695, "600 K": 0.718}, "notes_on_the_results": {"cautions": ["In cell 4, some interpolated modes away from Γ are imaginary, and are left out."]}}, "minimum_thermal_conductivity": {"method": "Cahill and Pohl's formula, for comparison, with the speeds of sound from Voigt's averages of VASP's r²SCAN+rVV10 elastic constants. For those a learned potential proposed how the ions follow a strain.", "known_error": "For about 75 oxides and nitrides, the value at 300 K was a median 1.0 times the measured one, and 0.7 to 1.6 for eight in ten. Such cells' Young's moduli average about a fifth under the measured ones, so the speeds are probably a tenth low.", "longitudinal_and_transverse_speeds_km_per_s": [4.26, 2.37], "at_300_k_w_per_m_k": 0.82, "at_high_temperature_w_per_m_k": 0.88}, "thermodynamics": {"method": "Our harmonic sums over the same r²SCAN+rVV10 modes of our DFT code, at constant volume.", "known_error": "They weren't checked against measurements. They leave out anharmonicity, expansion, the glass transition and the configurational entropy.", "heat_capacity_j_per_g_k": {"100 K": 0.138, "150 K": 0.205, "200 K": 0.259, "250 K": 0.302, "300 K": 0.335, "400 K": 0.382, "500 K": 0.411, "600 K": 0.429}, "vibrational_entropy_at_300_k_j_per_k_and_mole_of_atoms": 18.4, "zero_point_energy_mev_per_atom": 80.9}, "vibrations": {"method": "Our sums over the same harmonic r²SCAN+rVV10 modes and Allen–Feldman diffusivities of our DFT code, with the cells pooled. A participation ratio is 1 where all atoms share a mode's energy equally.", "known_error": "They weren't checked against measurements. In four cells of various glasses, VASP's wavenumbers agreed within about 5 cm⁻¹ (root mean square). So small a cell describes the lowest band poorly, and overstates a localised mode's participation ratio.", "columns": ["per cent of the modes", "their mean diffusivity in mm²/s", "per cent of the conductivity at 300 K", "their mean participation ratio at Γ", "per cent of the infrared intensity at Γ, by the Born charges of every cell"], "by_wavenumber_per_cm": {"0 to 100": [9.6, 0.512, 24.9, 0.21, 0.5], "100 to 200": [16.2, 0.319, 25.4, 0.31, 2.9], "200 to 300": [14.2, 0.238, 15.4, 0.36, 7.8], "300 to 400": [12.2, 0.223, 11.1, 0.32, 11.7], "400 to 500": [11.8, 0.215, 9.0, 0.3, 13.9], "500 to 600": [10.2, 0.208, 6.3, 0.26, 13.1], "600 to 700": [6.6, 0.225, 3.6, 0.21, 8.8], "700 to 800": [4.8, 0.18, 1.7, 0.15, 7.4], "800 to 900": [3.8, 0.141, 0.8, 0.1, 8.9], "900 to 1000": [5.3, 0.155, 0.9, 0.12, 12.1], "1000 to 1100": [4.0, 0.196, 0.7, 0.11, 9.5], "1100 to 1200": [1.2, 0.148, 0.1, 0.04, 3.3], "1200 to 1300": [0.1, 0.044, 0.0, 0.02, 0.2]}}, "dielectric_response": {"method": "Perturbation theory in r²SCAN+rVV10 by our DFT code, on a shifted 2×2×2 mesh, with the ions' part from the harmonic modes at Γ. One soft mode can dominate that part in a cell, so these are medians over every cell.", "known_error": "These weren't themselves checked against measurements. In 356 oxide cells both constants were a median 2% above those of a method in VASP, whose static constant erred by about 25% against measured oxides. That one was 1.6 to 1.8 times too high for five of nine films with much La or Zr, and only 0.4 to 0.6 of the four highest measured constants, those of Nb₂O₅, SrTa₂O₆, LaLuO₃ and a bismuth borate.", "electronic_dielectric_constant": 3.4, "static_dielectric_constant": 11.6, "mean_born_charges_e": {"Hf": 4.69, "O": -2.13, "Si": 3.53, "Ta": 5.3}}, "run_times": ["r²SCAN+rVV10 relaxation, perturbation theory with a field and Allen–Feldman sums in our DFT code, 6 runs (97 to 104 atoms): 601 to 837 s each on 16 vCPUs (AMD EPYC)."]}